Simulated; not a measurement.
{"formula": "C10H16N2O7", "space_group": "P1", "property": "band gap", "method": {"name": "HSE06, without phonons or spin–orbit coupling, but for the values that name the coupling", "program": "dft"}, "notes": ["Coordinates of k are in the reciprocal axes of the conventional cell."], "values": {"band_gap_eV": 4.14, "gap_type": "direct", "valence_top_at": "zone-boundary point k = (0, 0.5, −0.5)", "conduction_bottom_at": "zone-boundary point k = (0, 0.5, −0.5)", "least_direct_gap_eV": 4.14, "band_gap_with_spin_orbit_eV": 4.14}, "structure": {"cell": {"a": 7.121, "b": 9.781, "c": 10.53, "alpha": 117.76, "beta": 105.8, "gamma": 91.56}, "sites": [["C", "1a", 0, 0, 0], ["C", "1a", 0.0159, 0.8305, 0.9288], ["C", "1a", 0.0581, 0.7562, 0.0138], ["C", "1a", 0.0772, 0.5965, 0.9465], ["C", "1a", 0.0929, 0.0966, 0.6962], ["C", "1a", 0.1094, 0.0901, 0.5514], ["C", "1a", 0.2425, 0.3869, 0.3427], ["C", "1a", 0.3213, 0.0815, 0.5442], ["C", "1a", 0.4543, 0.375, 0.3407], ["C", "1a", 0.5173, 0.7413, 0.8248], ["C", "1a", 0.5323, 0.5092, 0.3223], ["C", "1a", 0.5361, 0.8186, 0.9799], ["C", "1a", 0.5779, 0.5099, 0.838], ["C", "1a", 0.5749, 0.741, 0.0622], ["C", "1a", 0.5966, 0.5819, 0.9882], ["C", "1a", 0.5931, 0.8211, 0.2261], ["C", "1a", 0.7423, 0.502, 0.3132], ["C", "1a", 0.879, 0.0999, 0.6952], ["C", "1a", 0.9891, 0.7441, 0.7718], ["C", "1a", 1.0081, 0.5901, 0.7091], ["H", "1a", 0.0155, -0.019, 0.4539], ["H", "1a", 0.0652, 0.404, 0.7414], ["H", "1a", 0.0209, 0.0503, 0.1205], ["H", "1a", 0.0459, 0.6808, 0.3565], ["H", "1a", 0.0776, 0.8169, 0.134], ["H", "1a", 0.1199, 0.4035, 0.9687], ["H", "1a", 0.127, 0.5789, 0.136], ["H", "1a", 0.1332, 0.2622, 0.5088], ["H", "1a", 0.1104, 0.0678, 0.9865], ["H", "1a", 0.1321, -0.0119, 0.6944], ["H", "1a", 0.2542, 0.7736, 0.3999], ["H", "1a", 0.3481, 0.208, 0.8574], ["H", "1a", 0.4352, 0.4955, 0.2146], ["H", "1a", 0.4512, 0.2646, 0.2403], ["H", "1a", 0.4717, 0.7511, 0.6291], ["H", "1a", 0.4826, 0.9278, 0.7897], ["H", "1a", 0.4656, 0.7736, 0.2419], ["H", "1a", 0.5291, 0.529, 0.6467], ["H", "1a", 0.5196, 0.9407, 0.0323], ["H", "1a", 0.5315, 0.2951, 0.4818], ["H", "1a", 0.5947, 0.3893, 0.7734], ["H", "1a", 0.6002, 0.9476, 0.2741], ["H", "1a", 0.6048, 0.984, 0.5823], ["H", "1a", 0.6304, 0.5171, 0.0489], ["H", "1a", 0.631, 0.2381, 0.0248], ["H", "1a", 0.666, 0.7144, 0.4807], ["H", "1a", 0.6528, 0.1822, 0.8651], ["H", "1a", 0.7247, 0.7992, 0.2912], ["H", "1a", 0.8552, 0.0167, 0.9452], ["H", "1a", 0.9533, 0.7968, 0.6999], ["H", "1a", 0.9789, 0.372, 0.2165], ["H", "1a", 0.9918, 0.5168, 0.5908], ["O", "1a", 0.0448, 0.2229, 0.5457], ["O", "1a", 0.1214, 0.3598, 0.2119], ["O", "1a", 0.1302, 0.722, 0.3175], ["O", "1a", 0.1968, 0.4202, 0.4559], ["O", "1a", 0.2141, 0.2314, 0.8262], ["O", "1a", 0.3911, 0.1662, 0.5035], ["O", "1a", 0.4067, 0.9844, 0.5772], ["O", "1a", 0.5313, 0.6558, 0.4442], ["O", "1a", 0.5659, 0.1646, 0.9163], ["O", "1a", 0.5796, 0.3855, 0.4749], ["O", "1a", 0.7561, 0.972, 0.5874], ["O", "1a", 0.7681, 0.3782, 0.2075], ["O", "1a", 0.8315, 0.214, 0.7888], ["O", "1a", 0.8702, 0.621, 0.4085], ["N", "1a", 0.0517, 0.5199, 0.7955], ["N", "1a", 0.1205, 0.5208, 0.0244], ["N", "1a", 0.4796, 0.8103, 0.7398], ["N", "1a", 0.5388, 0.5887, 0.7597]], "relaxed_in": "r²SCAN+rVV10", "starting_structure": "a measured one from the Crystallography Open Database"}, "ground_state": {"method": "r²SCAN+rVV10", "program": "dft", "energy_above_hull_meV_per_atom": 149, "band_gap_eV": 3.33, "magnetic_order": "none"}, "notes_on_the_results": {"notes": ["The valence bands are as high at the zone-boundary point k = (0, 0, 0.5), to within 0.01 eV.", "Spin–orbit coupling doesn't change the gap in r²SCAN on this structure, and so is taken not to change HSE06's."], "on_the_method": {"known_error": "In our tests on crystals other than halides to which it gave 4 to 6 eV, HSE06 missed 14 measured band gaps by 0.4 eV on average, nearly always too narrow, and 28 edges of absorption by as much, either way."}}, "run_times": {"this_property": ["HSE06 single point with band energies (70 atoms, 12 k-points, bands at 6 k-points): 58 s on 32 vCPUs (AMD EPYC).", "r²SCAN single point, 2 runs (70 atoms): 18 s (24 k-points) and 50 s (80 k-points) on 16 vCPUs (AMD EPYC).", "r²SCAN single point with band energies, 2 runs (70 atoms, 24 k-points): 24 s (bands at 15 k-points) and 52 s (bands at 76 k-points) on 16 vCPUs (AMD EPYC).", "r²SCAN+SOC single point with band energies (70 atoms, 24 k-points, with a search for the band edges over many further k-points): 2.9 min on 16 vCPUs (AMD EPYC).", "Together these used 1.9 vCPU-hours.", "Of these, the runs added for a study of the band edges with spin–orbit coupling (methods run: r²SCAN, r²SCAN+SOC) used 85 vCPU-minutes.", "A calculation may also rest on runs that weren't added for it."]}}